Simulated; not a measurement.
{"fragment": "SiH3SiH2", "formula": "Si2H5", "face": "Mo(321)", "about": "Part of a network of reactions for the thermal atomic layer deposition of Mo on itself. The slab was cut from the crystal at rev-vdW-DF2's lattice (a = 3.149 Å), and is 8.2 Å thick, with its lowest 45% of atoms held. It has narrow (110) terraces, between close-packed steps. In rev-vdW-DF2's tests of this slab with Cl, CO and an adatom, a finer k-mesh than the energies' moved an energy of adsorption by up to 0.02 eV (0.9%), a wider cell (where the site was the same) by 0.010 eV (0.5%), and more held layers by 0.007 eV (0.4%), where the percentages are of those energies' mean size.", "method": "Plane-wave PAW DFT. rev-vdW-DF2 made the structures and vibrations, from starts that learned potentials proposed, and r²SCAN+rVV10, optB88-vdW and RPBE are single points on those structures. optB88-vdW is close kin to rev-vdW-DF2, so their agreement shows little, and RPBE has no dispersion, so it binds large fragments too weakly. A star marks what is adsorbed. Each fragment is alone in its cell on a clean face, where a film that grows is crowded and rough. Energies are electronic, with no zero-point energy unless they say so. The slab is Mo66, with its lowest 30 atoms held, in a cell of 1.11 nm² by 25 Å, with a dipole correction. Its k-mesh is 2×2 shifted for structures and 3×3 for energies, which are extrapolated from a Gaussian smearing of 0.2 eV. Each energy had a search for lower electronic states. rev-vdW-DF2's also tested for a magnet, and the other methods have spin only where it found one. Free molecules and solids were relaxed in rev-vdW-DF2 too, in cells and meshes of their own, and each method has one cutoff for them and the slab. Atoms count as bonded within 1.22 times the sum of their covalent radii plus 0.1 Å, and hollows of different stacking aren't told apart. Wavenumbers are with the slab held still, so by the reduced mass the stretch of a bond to one of its atoms is too low, by up to about half where that atom is much the lighter.", "search": "The learned potential PET-MAD relaxed 40 starts, which were made by docking it at random sites. It then tried 16 changes to the lowest. Another learned potential relaxed 96 more starts. DFT relaxed 6 of the proposed structures.", "known_errors": ["Against 9 binding energies of H, O and small molecules on Ru, Rh and Ir, derived from measurements, the mean absolute error was 0.33 eV (29% of the mean size) in rev-vdW-DF2, 0.49 (43%) in r²SCAN+rVV10, 0.33 (29%) in optB88-vdW and 0.29 (25%) in RPBE. In rev-vdW-DF2, all of them were too strong. RPBE's error is mostly that of NH₃ and two alkanes, which it binds too weakly or not at all. In rev-vdW-DF2, 7 differences between them of over 0.2 eV (0.61 on average) were 25% off, and 100% had the right sign. So rev-vdW-DF2 missed our pass mark (0.2 eV and 25%, with differences under 50% off and 85% right in sign). Trends between faces are barely tested. No measured case had a halogen, a precursor or a large ligand, or was on Mo or a compound.", "A random 75 early fragments were searched again, about three times as hard and from another seed. In rev-vdW-DF2 that found a state over 0.1 eV lower (3% of a mean formation energy) in 6 of them, by at most 0.8 eV. The larger ones among them had had about 50 to 65 starts on PET-MAD, where later ones have 112."], "first_starts_that_became_something_else_on_PET-MAD": {"SiHSi* + 4 H*": 7, "SiH3SiH* + H*": 6, "2 SiH2* + H*": 5, "SiH2SiH* + 2 H*": 3, "others": 15}, "in_rev-vdW-DF2": {"bonded": "Si to 3 Mo (×2); H to 1 Mo (×3)", "bonds_to_the_slab_Å": {"Si1–Mo(s)": [2.54, 2.56, 2.57], "H2–Mo(s)": [1.87], "Si4–Mo(s)": [2.54, 2.55, 2.61], "H5–Mo(s)": [1.88], "H6–Mo(s)": [1.86]}, "own_bonds_Å": {"Si1–H2": 1.67, "Si1–H3": 1.5, "Si1–Si4": 2.77, "Si4–H5": 1.7, "Si4–H6": 1.75, "Si4–H7": 1.5}, "bader_charge_e": -0.91, "bader_charges_e": {"Si1": 0.81, "H2": -0.57, "H3": -0.62, "Si4": 1.16, "H5": -0.56, "H6": -0.52, "H7": -0.62}, "work_function_eV": {"clean": 4.45, "with_it": 4.53}, "d_band_centre_of_the_bonded_atoms_when_clean_eV": -0.17, "largest_move_of_a_slab_atom_Å": 0.12, "wavenumbers_cm-1": "121 165 192 232 306 324 341 408 429 434 537 584 606 885 1122 1226 1405 1437 1463 2085 2113", "poses_and_their_eV_above_it_on_the_structures_mesh": [["Si to 3 Mo (×2); H to 1 Mo (×3)", 0.0], ["Si to 3 Mo; H to 1 Mo (×2)", 1.34]], "structure_Å": "Si1 0.00 0.00 1.64; H2 -1.24 -0.95 1.05; H3 -0.37 -0.26 3.07; Si4 2.07 -1.84 1.66; H5 0.96 -2.97 1.06; H6 3.68 -2.54 1.70; H7 1.82 -2.24 3.08; Mo(s) -0.95 -0.41 -0.71; Mo(s) 0.03 2.04 0.06; Mo(s) 2.00 0.16 0.09; Mo(s) 1.07 -2.31 -0.70; Mo(s) 4.03 -1.79 0.04"}, "doubts": ["Some of these results are doubtful; see the notes after them."], "notes_on_the_results": {"doubts": ["In DFT 4 of its 6 starts didn't stay whole, and the lowest of those became 2 SiH2* + H*, so this minimum may be a high and short-lived one, whose energy is no guide to how strongly the face binds it."]}, "run_times": ["a search for a fragment's poses with the learned potential PET-MAD (73 atoms): 167 s on 16 vCPUs (Intel Xeon).", "relaxations with a learned potential, and not DFT (73 atoms): 16 s on one shared H100.", "rev-vdW-DF2 relaxation of a slab, 7 runs (66 to 73 atoms): 29 to 1,211 s each on 16 vCPUs (AMD EPYC, Intel Xeon).", "rev-vdW-DF2 single point on a slab, with a search for lower electronic states, 3 runs (66 to 73 atoms): 16 to 317 s each on 16 vCPUs (AMD EPYC).", "r²SCAN+rVV10 single point on a slab, with a search for lower electronic states, 2 runs (66 to 73 atoms): 117 to 345 s each on 16 vCPUs (AMD EPYC, Intel Xeon).", "optB88-vdW single point on a slab, with a search for lower electronic states, 2 runs (66 to 73 atoms): 36 to 52 s each on 16 vCPUs (AMD EPYC).", "RPBE single point on a slab, with a search for lower electronic states, 2 runs (66 to 73 atoms): 34 to 87 s each on 16 vCPUs (AMD EPYC, Intel Xeon).", "rev-vdW-DF2 force constants of an adsorbate by finite differences in the DFT code, 2 runs (73 atoms): 320 to 537 s each on 16 vCPUs (AMD EPYC, Intel Xeon)."]}